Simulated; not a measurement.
{"formula": "Rb2Se2S", "space_group": "Cmc2_1", "property": "refractive index and optical absorption", "method": {"name": "r²SCAN+rVV10 by independent particles, moved to HSE06's gap, without excitons, local fields, phonons or spin–orbit coupling", "program": "dft", "known_error": "In our tests on 54 crystals with direct gaps over 1.2 eV, it missed the refractive index measured below the gap by 3% on average, while Abbe numbers were about a quarter too high, and absorption near the edge was often only half the measured."}, "notes": ["Local fields, which are strong in a molecule or a molecular ion, would lower the index most along its bonds, and can halve the birefringence.", "The onsets share the error of HSE06's gap. In our tests on 150 semiconductors to which it gave 1 to 4 eV, HSE06 missed the measured gap by 0.3 eV on average, and was up to about 1 eV too narrow in ionic ones.", "Coordinates of k are in the reciprocal axes of the conventional cell.", "The remaining notes are on the crystal's structure and ground state.", "The gap in r²SCAN+rVV10 is typically 20 to 30% too narrow, by our tests."], "caution": "Some of these results are doubtful; see the notes after them.", "values": {"refractive_index_at_long_wavelengths": 2.1, "electronic_permittivity": 4.41, "refractive_index_at_589_nm": 2.37, "refractive_index_at_589_nm_by_polarisation": {"along a": 2.7, "along b": 2.0, "along c": 2.37}, "birefringence_at_long_wavelengths": 0.474, "birefringence_at_589_nm": 0.705, "abbe_number": null, "onset_of_direct_absorption_at_1_per_μm_eV": 2.13, "onset_above_band_gap_eV": 0.27, "onset_of_direct_absorption_at_10_per_μm_eV": 2.68, "direct_absorption_at_589_nm_per_μm": 0.75, "efficiency_of_an_ideal_solar_cell_0.5_μm_thick_by_direct_absorption_percent": 16.9}, "structure": {"cell": {"a": 7.661, "b": 11.025, "c": 7.691}, "sites": [["Rb", "4a", 0, 0.089, 0], ["Rb", "4a", 0, 0.3984, 0.2494], ["Se", "8b", 0.2365, 0.3432, 0.8616], ["S", "4a", 0, 0.3048, 0.6969]], "relaxed_in": "r²SCAN+rVV10", "starting_structure": "a calculated one, made by putting other elements into a structure from the Materials Project or the Crystallography Open Database and relaxing it with the learned potential PET-OMat"}, "ground_state": {"method": "r²SCAN+rVV10", "program": "dft", "energy_above_hull_meV_per_atom": 32, "magnetic_order": "none"}, "notes_on_the_results": {"notes": ["Every transition is moved up by 0.72 eV, which makes the least direct gap 2.06 eV, as in HSE06. The band gap in HSE06 is 1.86 eV, and without phonons nothing is absorbed between the two.", "The transition across r²SCAN+rVV10's least direct gap, at the zone-boundary point k = (0, 1, 0), is weak: its Kane energy 2|p|²/m is 0.14 eV, as a mean over polarisations (0.00 along a, 0.00 along b and 0.43 along c). The first transition at that point whose mean Kane energy is 1 eV or more lies 2.09 eV higher.", "Some polarisation reaches 1 per μm at 2.07 eV, and at 2.31 eV all of them do, a spread of 0.24 eV. By axis, it is first reached at 2.31 eV along a, 2.27 eV along b and 2.07 eV along c.", "Up to 9 eV, the mean ε₂, smoothed by 0.1 eV, has 5 peaks, of which the lowest in energy and the most prominent are 3.4 at 4.2 eV, 2.4 at 5.2 eV, 5.8 at 6.8 eV and 5.5 at 7.9 eV.", "Light of 589 nm lies above the direct gap, so the index there is the real part of a complex one, which we haven't tested and which can change fast with the wavelength. The mean index rises by 0.1256 from 656 to 486 nm, for an Abbe number of 10.9, which doesn't count, since the crystal absorbs at or near those wavelengths.", "Sunlight (AM1.5G) offers 17.9 mA/cm² above the band gap of 1.86 eV, of which a film 500 nm thick on a mirror, with no reflection at its front, absorbs 11.8 by direct transitions. With only the radiative loss of a perfect absorber with that gap, a film's efficiency would be 16.9%."]}, "run_times": {"this_property": ["HSE06 single point with band energies (10 atoms, 48 k-points, bands at 4 k-points): 26 s on 16 vCPUs (Intel Xeon).", "r²SCAN+rVV10 single point with independent-particle optics (10 atoms, 60 k-points, 30-point k-mesh for the optics, 113 bands, k·p interpolation between the k-points): 94 s on 4 vCPUs (Intel Xeon).", "r²SCAN+rVV10 single point with independent-particle optics (10 atoms, 60 k-points, 1 k-point for the optics, 17 empty bands): 55 s on 4 vCPUs (Intel Xeon).", "Together these used 17 vCPU-minutes."]}}